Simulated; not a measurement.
{"formula": "ZnMn2O4", "space_group": "I4_1/amd", "property": "lattice thermal conductivity", "of": {"temperature_K": 300}, "method": {"name": "the phonons' Boltzmann equation with three-phonon, four-phonon and isotope scattering but none by spins, and wave-like tunnelling between branches, on forces from r²SCAN+U", "program": "The DFT code, phono3py 4.13 and FourPhonon 1.3, with our own scripts for the force constants", "known_error": "In our test of r²SCAN near 300 K on 44 crystals that are bonded in three dimensions, it lay typically 13% above single crystals' measured values and 50% above polycrystals', and one in ten was off by a factor of 2. None of those was a metal or a magnet, or held hydrogen."}, "notes": ["The conductivity is a mean over directions, for the perfect lattice as it is at 0 K, whether or not that survives to this temperature.", "The force constants were fitted to the forces in 72 randomly displaced supercells, with Born charges found by perturbation theory with PBEsol+U, on the crystal as relaxed in that, with a U of 3.9 eV on Mn.", "The strongest bonds set the cubic forces' share, which says little of a loosely held atom.", "The carriers' medians are weighted by the heat that each mode carries, and that of the free path needn't be the product of the other two. These medians follow whichever modes still carry the heat, so more scattering can raise them.", "Branches are counted from the lowest at each wavevector.", "The phonons' mesh has 490 wavevectors, and a listed mode's share of the heat is that of all its equivalent wavevectors together. The modes nearest Γ also stand for the longer waves that the mesh misses, so their shares, and those of the lowest frequencies, depend on the mesh.", "Tunnelling between branches is in the conductivity, and is left out of the shares of the heat and of the medians.", "The crystal is taken as perfectly ordered, and any mixing of its elements on one kind of site, as in a solid solution, would usually lower the conductivity, and greatly if their masses differ widely.", "The heat capacity and the diffusivity too are the vibrations' alone.", "Wavevectors q are in the reciprocal axes of the conventional cell.", "The remaining notes are on the crystal's structure and ground state.", "In our tests on oxides, the gap in r²SCAN with a U missed measured ones by 0.5 eV on average, and was about as often too wide as too narrow.", "r²SCAN+U can choose the wrong magnetic order, or give one to a crystal that really has none."], "caution": "The crystal's structure or ground state is in some doubt; see the notes after the results.", "values": {"conductivity_W_per_m_K": 19, "conductivity_by_axis_W_per_m_K": {"a": 22, "b": 22, "c": 12}, "isotopically_pure_conductivity_W_per_m_K": 19, "conductivity_in_100_nm_grains_W_per_m_K": 9.5, "conductivity_by_axis_within_one_100_nm_grain_W_per_m_K": {"a": 12, "b": 12, "c": 5.5}, "frequency_below_which_heat_is_carried_in_100_nm_grains_cm-1": {"50%": 97, "90%": 330}, "percent_of_heat_by_the_lowest_three_branches_in_100_nm_grains": 66, "lattice_thermal_diffusivity_mm2_per_s": 6.4, "isochoric_heat_capacity_MJ_per_m3_K": 2.92, "heat_carriers": {"median_free_path_nm": 120, "median_speed_km_per_s": 3.3, "median_lifetime_ps": 26, "percent_of_heat_capacity_that_carries_half_the_heat": 0.72}, "frequency_below_which_heat_is_carried_cm-1": {"50%": 73, "90%": 245}, "percent_of_heat_by_frequency_cm-1": {"0 to 50": 24, "50 to 100": 51, "100 to 150": 11, "150 to 200": 3, "200 to 250": 2, "250 to 300": 3, "300 to 350": 2, "over 350": 4}, "percent_of_heat_by_branch": {"1": 29, "2": 34, "3": 19, "4": 2, "5": 1, "6": 1, "7 to 42": 14}, "modes_that_carry_the_most_heat": [{"branch": 3, "at": "q = (1/7, 0, 0)", "equivalent_wavevectors": 4, "frequency_cm-1": 62, "speed_km_per_s": 6.9, "lifetime_ps": 52, "percent_of_heat": 5.9}, {"branch": 1, "at": "q = (1/7, 0, 0)", "equivalent_wavevectors": 4, "frequency_cm-1": 24, "speed_km_per_s": 2.9, "lifetime_ps": 220, "percent_of_heat": 4.5}, {"branch": 2, "at": "q = (1/7, 0, 0)", "equivalent_wavevectors": 4, "frequency_cm-1": 30, "speed_km_per_s": 3.6, "lifetime_ps": 130, "percent_of_heat": 4.1}, {"branch": 1, "at": "q = (1/7, 0, 1/5)", "equivalent_wavevectors": 8, "frequency_cm-1": 34, "speed_km_per_s": 3.0, "lifetime_ps": 110, "percent_of_heat": 3.9}, {"branch": 3, "at": "q = (1/7, 0, 1/5)", "equivalent_wavevectors": 8, "frequency_cm-1": 75, "speed_km_per_s": 6.6, "lifetime_ps": 24, "percent_of_heat": 3.9}, {"branch": 2, "at": "q = (1/7, 1/7, 1/5)", "equivalent_wavevectors": 8, "frequency_cm-1": 57, "speed_km_per_s": 3.9, "lifetime_ps": 61, "percent_of_heat": 3.2}, {"branch": 2, "at": "q = (2/7, 1/7, 1/5)", "equivalent_wavevectors": 16, "frequency_cm-1": 75, "speed_km_per_s": 3.9, "lifetime_ps": 29, "percent_of_heat": 2.5}, {"branch": 3, "at": "q = (1/7, 1/7, 1/5)", "equivalent_wavevectors": 8, "frequency_cm-1": 90, "speed_km_per_s": 6.1, "lifetime_ps": 20, "percent_of_heat": 2.5}], "heat_capacity_weighted_anharmonic_linewidth_percent_of_frequency": 1.4, "cubic_forces_at_classical_thermal_displacements_percent_of_harmonic": 16, "four_phonon_percent_of_heat_carrying_phonons_scattering": 5, "tunnelling_percent_of_conductivity": 3}, "structure": {"origin_choice": 2, "cell": {"a": 5.721, "c": 9.265}, "sites": [["Zn", "4a", 0, 0.75, 0.125], ["Mn", "8d", 0, 0, 0.5], ["O", "16h", 0, 0.0237, 0.2546]], "relaxed_in": "r²SCAN+U (U = 1.7 eV on Mn)", "starting_structure": "a calculated one from the Materials Project"}, "ground_state": {"method": "r²SCAN+U", "program": "dft", "energy_above_hull_meV_per_atom": 0, "magnetic_order": "antiferromagnetic"}, "notes_on_the_results": {"notes": ["The forces are those of the antiferromagnetic state that was calculated, at 0 K. Its spins or orbitals then have less symmetry than the crystal, so the fit averages the force constants over their domains, and misses the harmonic forces by 2.3%. Heat that the spins carry is left out, and so is their scattering of phonons. That scattering would lower the lattice's part, above all where the spins are disordered. In our test at 300 K, MnF₂, MnO and MnTe, and NiO and Fe₂O₃ with a U, came out at 0.7 to 1.4 times their measured conductivities, but Cr₂O₃ at 3.4 times.", "The conductivity would be 5% higher without four-phonon scattering, and unchanged in the relaxation-time approximation.", "Our own correction for the longest sound waves, which phono3py's mesh samples poorly, gives 15% of the conductivity.", "The grains' walls are taken to scatter every phonon. The conductivity in grains includes 0.54 W/(m K) of tunnelling, which was calculated again with the walls' scattering added to the modes' widths. The values by axis within one grain include tunnelling.", "By the fitted force constants, the lowest optical mode at Γ is 128 cm⁻¹, with 72% of its kinetic energy on Mn, 17% on O and 11% on Zn; and the lowest mode of the waves that double the cell, at q = (1/2, 0, 1/2), is 91 cm⁻¹, moving the atoms mostly perpendicular to c, with 58% of its kinetic energy on Mn, 28% on O and 14% on Zn. A mode can be low because its atoms are heavy, so these shares needn't show which atom is held most loosely.", "A separate calculation of its harmonic spectrum, by frozen waves, found no imaginary mode at its own wavevectors.", "The remaining notes are on the crystal's structure and ground state.", "The crystal's relaxation began in space group C2/m with 14 atoms in the primitive cell, and ended within 0.03 Å of the higher symmetry of space group I4_1/amd.", "In its magnetic order, a distortion strains the crystal by up to 0.4%, which is averaged out in the structure that is given."]}, "run_times": {"this_property": ["Drawing of randomly displaced supercells: 1 s on 4 vCPUs (AMD EPYC).", "r²SCAN+U single point, 76 runs (spin-polarised): from 8 s (42 atoms, 12 k-points) to 1.8 min (70 atoms, 12 k-points) on 16 vCPUs, summing to 51 min.", "PBEsol+U single point, 4 runs (14 atoms, spin-polarised): from 7 s (32 k-points, light settings) to 23 s (4×4×4 k-mesh) on 4 vCPUs (Intel Xeon), summing to 50 s.", "PBEsol+U single point (14 atoms, 245 k-points, spin-polarised): 11 s on 16 vCPUs (Intel Xeon).", "PBEsol+U search for the lowest filling of the orbitals, 2 runs (14 atoms, 16 k-points, spin-polarised, light settings): 7 to 9 s each on 4 vCPUs (Intel Xeon).", "PBEsol+U relaxation (14 atoms, 4×4×4 k-mesh, spin-polarised, 5 steps): 25 s on 16 vCPUs (Intel Xeon).", "PBEsol+U single point with band energies, 3 runs (14 atoms, 245 k-points, spin-polarised): from 12 s (bands at 68 k-points) to 26 s (bands at 60 k-points) on 16 vCPUs (Intel Xeon), summing to 56 s.", "PBEsol+U DFPT permittivity and Born charges with their ground state (14 atoms, 144 k-points, further k-points of its own for the field's response, spin-polarised): 1.8 min on 16 vCPUs (Intel Xeon).", "phono3py and FourPhonon, phonon Boltzmann transport with three-phonon scattering and randomly sampled four-phonon processes, after a fit of force constants to given forces (14 atoms, 490 three-phonon q-points): 2.4 min on 16 vCPUs (Intel Xeon).", "Together these used 15 vCPU-hours."]}}